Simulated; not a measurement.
{"title": "SF₆ breaking its S–F bond, on bare zinc-blende ZnS(110)", "sort": "an etchant's dissociation", "process": "chemical etching, by neutral molecules or atoms in a vacuum, with no ions, light or solvent", "equation": "the surface + SF₆(g) → F and SF₅, at the surface", "notation": "A star marks an atom that is bound to the rest of the solid, a dot a dangling bond, and (g) one molecule or atom in the gas.", "surface": "bare zinc-blende ZnS(110).", "molecules": ["SF₆, sulfur hexafluoride"], "series": [{"series": "A molecule breaks one of its bonds on a bare surface (the surface: bare zinc-blende ZnS(110))", "what_changes": "the etchant", "here": "SF₆"}, {"series": "A molecule breaks one of its bonds on a bare surface (the etchant: SF₆)", "what_changes": "the surface and its site", "here": "bare zinc-blende ZnS(110)"}], "method": {"slab": "The slab was cut from the bulk crystal, with 5 atomic layers and a bare, relaxed back. The lowest 2 are held. For this record DFT relaxed all but the 24 held atoms of the slab's 60 (Zn₃₀S₃₀), in a periodic cell of 11.39 by 10.74 Å at 90° (1.22 nm²) that is 25 Å high.", "dft": "Plane-wave PAW DFT, with a cutoff of 570 eV (around which the plane waves fade out), a 2×2 mesh of k-points shifted from Γ by 0.5 and 0.5 of a step, Gaussian smearing of 0.01 eV and a dipole correction. Each gas is one molecule in a box, at the same cutoff. Structures were converged on r²SCAN+rVV10's own forces, to 0.03 eV/Å unless a doubt says otherwise, by our optimiser, in which a learned potential only chooses the next point. Each energy is then a single point with a search for lower electronic states, magnetic ones included. The values in HSE06-D3(BJ), rev-vdW-DF2 and RPBE are such single points on r²SCAN+rVV10's structures, and not those methods' own minima or saddles. RPBE has no dispersion term, so can put a state that dispersion binds, as it does a large adsorbed molecule, far too high.", "search": "Paths were searched with the potential PET-MAD (PET-MAD-S 1.6, learned from r²SCAN without spin), with D3(BJ) added. From 4 choices of reacting atoms it relaxed 108 poses with the bonds half made, tried to climb from 20 of them to saddles, and drove the bonds from 10 other starts, and found 27 paths, repeats included. The choices were of these sorts: with only F drawn to Zn; with F drawn to Zn and S to S; with F drawn to Zn and S to Zn. 3 of the lowest paths were then tried in DFT. The record gives one that runs downhill from the gas if there is one, and otherwise the lowest, preferring those without side reactions. A lower path, or another reaction altogether, may exist. Any barrier between the gas and the path's start wasn't searched for in DFT. Beside those counts, a second search from 35 new starts, with another learned potential, offered DFT two further paths. The lowest product was sought from poses of the whole gas, and then by 648 relaxations in another learned potential, with the fragments set down at random sites or as in like cases' products. DFT relaxed 2 of the forms that those searches gave. The times that are listed leave out those searches' runs on the potentials.", "zero_point_terms": "They are harmonic, from the vibrations of 14 atoms at and around the reacting bonds, with all the others held.", "warnings": "The optimiser's points go through the program's interface for dynamics, which can warn of a trajectory's energy whenever the search jumps to an unrelated structure. A real change of electronic state at a given structure shows against its single point, and is then listed as a doubt."}, "known_errors": ["This sort of step hasn't been checked against measurements. Where 17 saddles from the same search were set against experiments, mostly for small molecules on silicon and metals, r²SCAN+rVV10's energy from the gas was off by 0.38 eV on average (70% of their mean size), and too low in 16.", "In a random 44 steps with a whole barrier, a harder search from another seed moved that by a mean 0.04 eV (3%), and lowered no highest saddle by over 0.05 eV, but in two it found only a barrier 0.3 or 0.5 eV (5 or 48%) higher. Of eight with a partial or stray path, it lowered one by 1.05 eV (75% of those barriers' mean). Of 11 with no barrier, it gave a saddle in one. ", "Energies are electronic ones, extrapolated to no smearing, with no zero-point, thermal or entropy terms and no spin–orbit coupling. They hold for this slab and coverage, and the slab's size wasn't varied for this case."], "doubts": ["Some of these results are doubtful; see the notes after them."], "reacting_bonds": {"mechanism_searched": "One S–F bond parts. The halves were drawn towards open atoms of the surface, but are free to end anywhere, or to part further.", "site_and_mechanism": "with F drawn to Zn and S to Zn", "bonds_to_break": ["F62–S61"], "pairs_that_the_search_drew_together": ["Zn49–F62", "Zn51–S61"]}, "outcome": "No saddle was found. The path rose to a shallow minimum 1.82 eV above its start. So as far as it was followed, the step needs only the rise to the path's end. The lowest product found with no other bond of the gas parted, no halogen in an anion's site and no new bond between anions is F + SF₅. DFT also met a lower product, in which the surface's S56 and S58 have bonded, for a reaction energy of -0.39 eV in r²SCAN+rVV10.", "values": [{"quantity": "rise with no saddle, with further reactions", "definition": "The energy of the path's end less that of the path's start. r²SCAN+rVV10 found no saddle on the way. The other methods didn't test for one. It isn't that of the equation as written, since other bonds have changed too (in the path's end, Zn51–F66 formed, and S61–F66 parted).", "eV": {"r²SCAN+rVV10": 1.82, "HSE06-D3(BJ)": 2.61, "rev-vdW-DF2": 1.1, "RPBE": 1.21}, "agreement": "The slab's 3 methods with dispersion span 1.51 eV, or 83% of r²SCAN+rVV10's value.", "zero_point_term_to_add_eV": {"r²SCAN+rVV10": -0.19}}, {"quantity": "largest rise, with further reactions", "definition": "Each method's own largest rise from one state to a later one, between the reactants and the products, among the states that it calculated. In r²SCAN+rVV10 it's from the path's start to the path's end. It isn't that of the equation as written, since other bonds have changed too (in the path's end, Zn51–F66 formed, and S61–F66 parted).", "eV": {"r²SCAN+rVV10": 1.82, "HSE06-D3(BJ)": 2.61, "rev-vdW-DF2": 1.1, "RPBE": 1.43}, "agreement": "The slab's 3 methods with dispersion span 1.51 eV, or 83% of r²SCAN+rVV10's value.", "zero_point_term_to_add_eV": {"r²SCAN+rVV10": -0.19}}, {"quantity": "adsorption energy", "definition": "The energy of the path's start less that of the reactants apart. It's negative where the gas binds, before it reacts. Only places near the reacting sites were searched.", "eV": {"r²SCAN+rVV10": -0.32, "HSE06-D3(BJ)": -0.29, "rev-vdW-DF2": -0.22, "RPBE": 0.22}, "agreement": "The slab's 3 methods with dispersion agree on the sign, and span 0.10 eV, or 31% of r²SCAN+rVV10's value. RPBE, without dispersion, has the opposite sign to r²SCAN+rVV10.", "zero_point_term_to_add_eV": {"r²SCAN+rVV10": 0.01}}, {"quantity": "reaction energy, with further reactions", "definition": "The energy of the path's end less that of the reactants apart. It's negative where the step releases energy. The product is the minimum in which this path ends, and may not be the lowest. It isn't that of the equation as written, since other bonds have changed too (in the path's end, Zn51–F66 formed, and S61–F66 parted).", "eV": {"r²SCAN+rVV10": 1.5, "HSE06-D3(BJ)": 2.32, "rev-vdW-DF2": 0.88, "RPBE": 1.43}, "agreement": "The slab's 3 methods with dispersion agree on the sign, and span 1.44 eV, or 96% of r²SCAN+rVV10's value. RPBE, without dispersion, has the same sign as r²SCAN+rVV10.", "zero_point_term_to_add_eV": {"r²SCAN+rVV10": -0.18}}, {"quantity": "reaction energy to the lowest product found", "definition": "The same equation's energy, to the lowest product of a separate search over sites and conformers, which a learned potential proposed and DFT relaxed. No path to that product was calculated. This case's series take this value. In it S61 is bonded to F67, F66, F65, F64, F63 and S56; F62 is bonded to Zn49.", "eV": {"r²SCAN+rVV10": 0.22, "HSE06-D3(BJ)": 0.37, "rev-vdW-DF2": 0.14, "RPBE": 0.94}, "agreement": "The slab's 3 methods with dispersion agree on the sign, and span 0.23 eV, or 105% of r²SCAN+rVV10's value. RPBE, without dispersion, has the same sign as r²SCAN+rVV10."}], "notes": ["HSE06-D3(BJ)'s values are less sure, since the program warned of the path's end (gap may close)."], "states": {"about": "All of these are r²SCAN+rVV10's, unless a key names another method. An atom's number is its place in the cell, and a bonded neighbour is any atom within about 1.3 times the sum of the covalent radii, which at a saddle can be a mere contact. Energies count from the surface before the step, with any arriving gas far away. Atoms' moments are Hirshfeld's. A slab's gap and edges are those of the whole thin slab at its k-points, surface states and underside included, so they aren't the material's own. Those points omit Γ, so they can overstate even the slab's gap, and serve only to compare states. Where a molecule has no bound empty level, its LUMO is a state of its box. The dipole is the whole cell's, and is positive where its positive end is on top.", "in_order": [{"state": "the surface before the step", "is": "a minimum", "bonded_neighbours_Å": {"Zn49": "S56 2.25, S60 2.25, S43 2.27", "Zn51": "S56 2.25, S58 2.25, S45 2.27"}, "bader_charges_e": {"Zn49": 0.93, "Zn51": 0.93}, "gap_eV": {"r²SCAN+rVV10": 3.61, "HSE06-D3(BJ)": 4.31}, "band_edges_from_the_vacuum_eV": {"r²SCAN+rVV10": {"highest_filled": -6.5, "lowest_empty": -2.9}, "HSE06-D3(BJ)": {"highest_filled": -6.94, "lowest_empty": -2.63}}, "dipole_e_Å": 0.0}, {"state": "the arriving gas", "is": "a molecule of SF₆", "lengths_Å": {"F62–S61": 1.57}, "bonded_neighbours_Å": {"S61": "F63 1.57, F67 1.57, F65 1.57, F66 1.57, F62 1.57, F64 1.57", "F62": "S61 1.57"}, "bader_charges_e": {"S61": 4.15, "F62": -0.69}, "homo_lumo_gap_eV": {"r²SCAN+rVV10": 8.23, "HSE06-D3(BJ)": 10.01}}, {"state": "the path's start", "is": "a minimum", "energy_eV": -0.32, "lengths_Å": {"F62–S61": 1.57, "Zn49–F62": 4.19, "Zn51–S61": 3.86}, "bonded_neighbours_Å": {"Zn49": "S56 2.25, S60 2.25, S43 2.27", "Zn51": "S58 2.25, S56 2.25, S45 2.28", "S61": "F64 1.57, F63 1.57, F67 1.57, F62 1.57, F65 1.57, F66 1.60", "F62": "S61 1.57"}, "bader_charges_e": {"Zn49": 0.92, "Zn51": 0.96, "S61": 4.14, "F62": -0.69, "sum over the atoms from the gas": -0.04}, "gap_eV": {"r²SCAN+rVV10": 3.47, "HSE06-D3(BJ)": 4.27}, "dipole_e_Å": 0.13}, {"state": "the path's end", "is": "a minimum", "energy_eV": 1.5, "lengths_Å": {"F62–S61": 2.59, "Zn49–F62": 1.82, "Zn51–S61": 3.6}, "bonded_neighbours_Å": {"Zn49": "F62 1.82, S60 2.29, S56 2.36, S43 2.38", "Zn51": "F66 1.83, S58 2.29, S56 2.35, S45 2.41", "S61": "F63 1.56, F67 1.56, F64 1.66, F65 1.76", "F62": "Zn49 1.82"}, "bader_charges_e": {"Zn49": 1.12, "Zn51": 1.14, "S61": 2.66, "F62": -0.73, "sum over the atoms from the gas": -1.5}, "moments_muB": {"cell": 0.0, "S56": -0.64}, "gap_eV": {"r²SCAN+rVV10": 0.09, "HSE06-D3(BJ)": 0.19}, "dipole_e_Å": -0.85, "other_bonds_since_the_reactants": "Zn51–F66 formed, and S61–F66 parted"}]}, "structures": {"about": "Positions in Å of the reacting groups and the atoms that hold them, with the vacuum along +z. The minima and saddles are r²SCAN+rVV10's. The slab is periodic in its plane, so two bonded atoms may be printed a cell apart.", "the path's start": "S43 3.80 12.09 11.83; S45 7.59 12.09 11.82; Zn49 3.80 10.37 13.31; Zn51 7.60 10.39 13.34; S56 5.70 9.30 13.86; S58 9.50 9.30 13.86; S60 1.90 9.31 13.86; S61 7.42 12.12 16.78; F62 5.87 12.07 16.53; F63 7.19 12.10 18.33; F64 7.38 13.69 16.78; F65 7.47 10.55 16.75; F66 7.66 12.14 15.20; F67 8.98 12.16 17.00", "the path's end": "S43 3.80 12.10 11.79; S45 7.59 12.09 11.79; Zn49 3.68 10.82 13.79; Zn51 7.72 10.82 13.83; S56 5.71 9.66 13.48; S58 9.47 9.34 13.86; S60 1.93 9.35 13.85; S61 5.86 12.16 16.61; F62 3.80 12.13 15.05; F63 4.76 11.71 17.61; F64 5.66 13.73 17.13; F65 6.09 10.45 16.25; F66 7.82 12.29 14.92; F67 7.08 12.03 17.58"}, "notes_on_the_results": {"doubts": ["By the path's end, Zn51–F66 formed, and S61–F66 parted too. The equation doesn't show that, and the energies include it.", "Another proposed path, which might be lower, came to nothing in DFT. It reacted in another way first."]}, "run_times": ["search for the step's paths with the learned potential PET-MAD and D3(BJ) (67 atoms): 1,068 s on 16 vCPUs (Intel Xeon).", "starts for a second search with the learned potential PET-MAD and D3(BJ) (67 atoms): 177 s on 8 vCPUs (Intel Xeon).", "searches for saddles and their ends with a learned potential, and not DFT (67 atoms): 85 s on one shared H100.", "single points on a second search's paths with the learned potential PET-MAD and D3(BJ) (67 atoms): 59 s on 4 vCPUs (Intel Xeon).", "r²SCAN+rVV10 relaxation, with the learned potential PET-MAD choosing the steps, 7 runs (60 to 67 atoms): 52 to 234 s each on 16 vCPUs (AMD EPYC, AMD EPYC 9755, Intel Xeon, Intel Xeon 6975P-C).", "r²SCAN+rVV10 single point, with a search for lower electronic states, 12 runs (60 to 67 atoms): 88 to 773 s each on 16 vCPUs (AMD EPYC, AMD EPYC 9755, Intel Xeon, Intel Xeon 6975P-C).", "r²SCAN+rVV10 relaxation of a molecule in the DFT code, with the learned potential PET-MAD choosing the steps (7 atoms): 19 s on 8 vCPUs (AMD EPYC).", "r²SCAN+rVV10 single point of a molecule in the DFT code, with a search for lower electronic states (7 atoms): 17 s on 8 vCPUs (AMD EPYC).", "r²SCAN+rVV10 search for saddles and their ends in the DFT code, with the learned potential PET-MAD choosing the steps, 2 runs (67 atoms): 2,755 to 15,620 s each on 16 vCPUs (AMD EPYC).", "rev-vdW-DF2 single point, with a search for lower electronic states, 2 runs (60 to 67 atoms): 109 to 163 s each on 16 vCPUs (AMD EPYC 9755, Intel Xeon).", "RPBE single point, with a search for lower electronic states, 2 runs (60 to 67 atoms): 84 to 98 s each on 16 vCPUs (AMD EPYC 9755, Intel Xeon).", "HSE06-D3(BJ) single point, with a search for lower electronic states (67 atoms): 23 s on one H100.", "ωB97M-V single point, with a search for lower electronic states (67 atoms): 57 s on one H100.", "rev-vdW-DF2 single point of a molecule in the DFT code, with a search for lower electronic states (7 atoms): 13 s on 8 vCPUs (AMD EPYC).", "RPBE single point of a molecule in the DFT code, with a search for lower electronic states (7 atoms): 8 s on 8 vCPUs (AMD EPYC).", "HSE06-D3(BJ) single point of a molecule in the DFT code, with a search for lower electronic states (7 atoms): 31 s on 8 vCPUs (AMD EPYC).", "HSE06-D3(BJ) single point, with a search for lower electronic states (60 atoms): 471 s on 16 vCPUs (AMD EPYC).", "rev-vdW-DF2 single points on 2 structures in the DFT code, with a search for lower electronic states (67 atoms): 450 s on 16 vCPUs (Intel Xeon).", "RPBE single points on 2 structures in the DFT code, with a search for lower electronic states (67 atoms): 224 s on 16 vCPUs (Intel Xeon 6975P-C).", "HSE06-D3(BJ) single points on 2 structures in the DFT code, with a search for lower electronic states (67 atoms): 43 s on one H100.", "r²SCAN+rVV10 force constants by finite differences in the DFT code, 3 runs (60 to 67 atoms): 782 to 6,743 s each on 16 vCPUs (Intel Xeon, Intel Xeon 6975P-C).", "r²SCAN+rVV10 force constants by finite differences in the DFT code (7 atoms): 94 s on 8 vCPUs (AMD EPYC)."]}